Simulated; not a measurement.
{"formula": "NiCo5S8", "space_group": "F-43m", "property": "relaxed structure and formation energy", "method": {"name": "r²SCAN", "program": "dft", "known_error": "On magnetic metals in our tests, it missed measured formation enthalpies by 0.08 eV per atom and volumes by 2% on average. Its competing phases and elements may have used any of our builds. Put on one zero, their energies agreed within 0.13 meV per atom in nine of ten, but about one magnetic run in fifty ended in another state."}, "notes": ["A learned potential took the relaxation's first steps, and DFT finished it. No distortion of lower symmetry was looked for, except any that an order of spins or orbitals brings, so the crystal may be unstable against one.", "The hull is built from a list of measured and predicted phases of these elements, in the same method. Most of those were relaxed by a learned potential and then loosely by DFT, which in a few left the potential's cell as it was.", "In our tests the cohesive energies of 22 transition metals missed by 0.4 eV per atom on average, and a compound carries its elements' errors in proportion.", "The states at the Fermi level are averaged over about 0.1 eV.", "A label such as Co1 counts that element's sites, in the structure's order.", "Our list of phases has no other structure of this formula, so none was compared.", "The relaxed crystal is itself among the listed phases, one from the Materials Project.", "Without a U, r²SCAN can turn an insulating sulfide or selenide with moments into a metal, as r²SCAN did GaV₄S₈ in our tests, though most such metals had no gap in HSE06 either.", "r²SCAN can give a metal moments that are too large, or that the real one lacks, and can choose the wrong order."], "structure": {"cell": {"a": 9.374}, "sites": [["Ni", "4a", 0, 0, 0], ["Co", "4c", 0.25, 0.25, 0.25], ["Co", "16e", 0.6255, 0.6255, 0.6255], ["S", "16e", 0.3858, 0.3858, 0.3858], ["S", "16e", 0.865, 0.865, 0.865]], "relaxed_in": "r²SCAN", "before_relaxation": {"source": "a calculated one from the Materials Project", "space_group": "F-43m", "cell": {"a": 9.367}, "sites": [["Ni", "4a", 0, 0, 0], ["Co", "4c", 0.25, 0.25, 0.25], ["Co", "16e", 0.6256, 0.6256, 0.6256], ["S", "16e", 0.3858, 0.3858, 0.3858], ["S", "16e", 0.865, 0.865, 0.865]]}}, "values": {"formation_energy_eV_per_atom": -0.533, "energy_above_hull_meV_per_atom": 7, "cohesive_energy_eV_per_atom": 4.24, "band_gap_eV": 0.0, "states_at_fermi_level_per_eV_per_atom": 0.31, "unenhanced_sommerfeld_coefficient_mJ_per_K2_per_mol_of_atoms": 0.72, "density_g_per_cm3": 4.92, "volume_Å3_per_atom": 14.71, "magnetic_order": "ferrimagnetic", "kind_of_order_is_decided_in_this_method": true, "net_moment_μB_per_formula_unit": 1.0, "dimensions_of_bonding": 3, "is_polar": false, "nearest_neighbours_Å": {"Ni–S": 2.19, "Co–S": 2.21}, "neighbours": {"Ni": "4 S at 2.19 Å [NiS₄ tetrahedron]", "Co1": "4 S at 2.21 Å [CoS₄ tetrahedron]", "Co2": "6 S at 2.25 Å [CoS₆ octahedron, angles 84 to 95°]", "S1": "4 Co (1 at 2.21 and 3 at 2.25 Å)", "S2": "1 Ni at 2.19 Å and 3 Co at 2.25 Å"}, "shortest_distances_of_other_pairs_Å": {"Co–Co": 3.3, "Ni–Co": 3.88}, "lowest_mixture_of_other_formulas": [{"formula": "Co3S4", "space_group": "Fd-3m", "share_of_atoms": 0.5, "formation_energy_eV_per_atom": -0.541, "structure_is_from": "the Materials Project"}, {"formula": "NiCo2S4", "space_group": "Fd-3m", "share_of_atoms": 0.5, "formation_energy_eV_per_atom": -0.539, "structure_is_from": "the Materials Project"}], "energy_above_that_mixture_meV_per_atom": 7}, "notes_on_the_results": {"notes": ["Through its 4 S, Ni shares corners with 12 Co. Through its 4 S, Co1 shares corners with 12 Co (Co–S–Co 121°). Through its 6 S, Co2 shares edges with 6 Co, and corners with 3 Ni and 3 Co (Co–S–Co 121°).", "The formation energy is relative to ferromagnetic fcc Ni, ferromagnetic fcc Co (lower in r²SCAN than its usual form) and orthorhombic S₈."]}, "run_times": {"relaxation_and_ground_state": ["The learned potential PET-OMat, first guess at the structure, which DFT may not use (14 atoms): 10 s on 4 vCPUs (AMD EPYC).", "r²SCAN single point, 6 runs (14 atoms, spin-polarised): from 34 s (4×4×4 k-mesh) to 69 s (6×6×6 k-mesh, light settings) on 4 vCPUs (AMD EPYC), summing to 5.2 min.", "r²SCAN single point, 2 runs (spin-polarised, light settings): 48 s (14 atoms, 6×6×6 k-mesh) and 4.8 min (28 atoms, 108 k-points) on 16 vCPUs (AMD EPYC).", "r²SCAN relaxation (14 atoms, 6×6×6 k-mesh, spin-polarised, 5 steps): 13 s on 16 vCPUs (AMD EPYC).", "r²SCAN relaxation (14 atoms, 6×6×6 k-mesh, 5 steps): 22 s on 4 vCPUs (AMD EPYC).", "r²SCAN single point, 13 runs (14 atoms): from 13 s (6×6×6 k-mesh, light settings) to 37 s (432 k-points, spin-polarised) on 4 vCPUs (AMD EPYC), summing to 5.3 min.", "r²SCAN single point, 9 runs (spin-polarised, light settings): from 15 s (14 atoms, 5×5×5 k-mesh) to 65 s (28 atoms, 108 k-points) on 16 vCPUs, summing to 5.5 min.", "r²SCAN single point with band energies, 2 runs (14 atoms, 432 k-points, spin-polarised): 14 s (bands at 17 k-points) and 22 s (bands at 45 k-points) on 16 vCPUs (AMD EPYC).", "Together these used 3.9 vCPU-hours."]}}